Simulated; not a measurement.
{"series": "on α-cristobalite SiO₂(101) with 4.9 single silanols per nm²: first TaL₅ binds at O–H and loses L as HL; and in this step H₂O replaces the grafted group's L with OH, releasing HL", "what_changes": "the ligand L", "about": "These values are gathered from the members' own records, and the series may have further members that aren't given here. A pair of members is compared in the methods that have both. The methods disagree on it if two put it in opposite orders, each by more than any stated margin, and it's otherwise too close to tell if one is within that margin. Signs are counted likewise. A percentage is null where the mean size is within the margin. Agreement between methods doesn't show that they're right.", "quantities": [{"quantity": "the barrier from the lowest earlier minimum on the surface to the saddle, in eV", "methods_and_checks": ["Plane-wave PAW DFT on slabs in the DFT code, with no zero-point terms. A learned potential proposed the structures, r²SCAN+rVV10 converged them, and any other method is a single point on those. This sort of step missed our check against measurements. Against 4 measured apparent activation energies, of silanes with silica's OH and of water with Al–CH₃, with zero-point terms added, r²SCAN+rVV10 was off by 0.27 eV on average (31% of their mean size), and too low in 2. On the same structures the error was 0.26 eV (30%) in HSE06-D3(BJ), 0.28 eV (33%) in rev-vdW-DF2, 0.48 eV (56%) in RPBE. Of 5 differences over 0.3 eV between those cases, r²SCAN+rVV10 had the right sign in 3, and was off by 0.45 eV (55%) on average. One reference was measured in supercritical CO₂, and one is our slope through two measured rates. No barrier of a metal precursor, or on a nitride, was checked. As a rough test of energies, one molecule's ligand exchanges in r²SCAN+rVV10 released this share of a whole cycle's measured heat, which includes the film's condensation: 72% for Al₂O₃. RPBE has no dispersion term, so can put a state that dispersion binds, as it does a large adsorbed molecule, far too high. The methods' agreement is therefore also counted without it."], "members": [{"member": "Cl", "note": "Its own record lists a doubt.", "r²SCAN+rVV10": 1.04, "HSE06-D3(BJ)": 1.01, "rev-vdW-DF2": 0.91, "RPBE": 0.76, "ωB97M-V": 1.08}, {"member": "NMe₂", "r²SCAN+rVV10": 0.3, "HSE06-D3(BJ)": 0.44, "rev-vdW-DF2": 0.34, "RPBE": 0.62, "ωB97M-V": 0.34}], "agreement": {"margin": 0.03, "all methods but RPBE": {"on_each_member's_sign": {"agree": 2, "disagree": 0}, "on_each_pair's_order": {"agree": 1, "disagree": 0}}, "all methods": {"on_each_member's_sign": {"agree": 2, "disagree": 0}, "on_each_pair's_order": {"agree": 1, "disagree": 0}}, "HSE06-D3(BJ) against r²SCAN+rVV10": {"on_each_member's_sign": {"agree": 2, "disagree": 0}, "on_each_pair's_order": {"agree": 1, "disagree": 0}, "mean_difference": 0.055, "mean_absolute_difference_as_percent_of_the_mean_size": 12.7, "mean_absolute_difference_in_changes_between_members_as_percent_of_their_mean_size": 23.0}, "rev-vdW-DF2 against r²SCAN+rVV10": {"on_each_member's_sign": {"agree": 2, "disagree": 0}, "on_each_pair's_order": {"agree": 1, "disagree": 0}, "mean_difference": -0.045, "mean_absolute_difference_as_percent_of_the_mean_size": 12.7, "mean_absolute_difference_in_changes_between_members_as_percent_of_their_mean_size": 23.0}, "ωB97M-V against r²SCAN+rVV10": {"on_each_member's_sign": {"agree": 2, "disagree": 0}, "on_each_pair's_order": {"agree": 1, "disagree": 0}, "mean_difference": 0.04, "mean_absolute_difference_as_percent_of_the_mean_size": 6.0, "mean_absolute_difference_in_changes_between_members_as_percent_of_their_mean_size": 0.0}, "RPBE against r²SCAN+rVV10": {"on_each_member's_sign": {"agree": 2, "disagree": 0}, "on_each_pair's_order": {"agree": 1, "disagree": 0}, "mean_difference": 0.02, "mean_absolute_difference_as_percent_of_the_mean_size": 44.8, "mean_absolute_difference_in_changes_between_members_as_percent_of_their_mean_size": 81.1}}}, {"quantity": "the largest rise on the whole way from the reactants to the products, any desorption included, in eV", "methods_and_checks": ["Plane-wave PAW DFT on slabs in the DFT code, with no zero-point terms. A learned potential proposed the structures, r²SCAN+rVV10 converged them, and any other method is a single point on those. This sort of step missed our check against measurements. Against 4 measured apparent activation energies, of silanes with silica's OH and of water with Al–CH₃, with zero-point terms added, r²SCAN+rVV10 was off by 0.27 eV on average (31% of their mean size), and too low in 2. On the same structures the error was 0.26 eV (30%) in HSE06-D3(BJ), 0.28 eV (33%) in rev-vdW-DF2, 0.48 eV (56%) in RPBE. Of 5 differences over 0.3 eV between those cases, r²SCAN+rVV10 had the right sign in 3, and was off by 0.45 eV (55%) on average. One reference was measured in supercritical CO₂, and one is our slope through two measured rates. No barrier of a metal precursor, or on a nitride, was checked. As a rough test of energies, one molecule's ligand exchanges in r²SCAN+rVV10 released this share of a whole cycle's measured heat, which includes the film's condensation: 72% for Al₂O₃. RPBE has no dispersion term, so can put a state that dispersion binds, as it does a large adsorbed molecule, far too high. The methods' agreement is therefore also counted without it."], "members": [{"member": "Cl", "note": "Its own record lists a doubt.", "r²SCAN+rVV10": 1.31, "HSE06-D3(BJ)": 1.26, "rev-vdW-DF2": 1.14, "RPBE": 0.76, "ωB97M-V": 1.26}, {"member": "NMe₂", "r²SCAN+rVV10": 1.02, "HSE06-D3(BJ)": 0.93, "rev-vdW-DF2": 0.92, "RPBE": 0.62, "ωB97M-V": 1.05}], "agreement": {"margin": 0.03, "all methods but RPBE": {"on_each_member's_sign": {"agree": 2, "disagree": 0}, "on_each_pair's_order": {"agree": 1, "disagree": 0}}, "all methods": {"on_each_member's_sign": {"agree": 2, "disagree": 0}, "on_each_pair's_order": {"agree": 1, "disagree": 0}}, "HSE06-D3(BJ) against r²SCAN+rVV10": {"on_each_member's_sign": {"agree": 2, "disagree": 0}, "on_each_pair's_order": {"agree": 1, "disagree": 0}, "mean_difference": -0.07, "mean_absolute_difference_as_percent_of_the_mean_size": 6.0, "mean_absolute_difference_in_changes_between_members_as_percent_of_their_mean_size": 13.8}, "rev-vdW-DF2 against r²SCAN+rVV10": {"on_each_member's_sign": {"agree": 2, "disagree": 0}, "on_each_pair's_order": {"agree": 1, "disagree": 0}, "mean_difference": -0.135, "mean_absolute_difference_as_percent_of_the_mean_size": 11.6, "mean_absolute_difference_in_changes_between_members_as_percent_of_their_mean_size": 24.1}, "ωB97M-V against r²SCAN+rVV10": {"on_each_member's_sign": {"agree": 2, "disagree": 0}, "on_each_pair's_order": {"agree": 1, "disagree": 0}, "mean_difference": -0.01, "mean_absolute_difference_as_percent_of_the_mean_size": 3.4, "mean_absolute_difference_in_changes_between_members_as_percent_of_their_mean_size": 27.6}, "RPBE against r²SCAN+rVV10": {"on_each_member's_sign": {"agree": 2, "disagree": 0}, "on_each_pair's_order": {"agree": 1, "disagree": 0}, "mean_difference": -0.475, "mean_absolute_difference_as_percent_of_the_mean_size": 40.8, "mean_absolute_difference_in_changes_between_members_as_percent_of_their_mean_size": 51.7}}}, {"quantity": "the saddle's energy from the gas, in eV", "methods_and_checks": ["Plane-wave PAW DFT on slabs in the DFT code, with no zero-point terms. A learned potential proposed the structures, r²SCAN+rVV10 converged them, and any other method is a single point on those. This sort of step missed our check against measurements. Against 4 measured apparent activation energies, of silanes with silica's OH and of water with Al–CH₃, with zero-point terms added, r²SCAN+rVV10 was off by 0.27 eV on average (31% of their mean size), and too low in 2. On the same structures the error was 0.26 eV (30%) in HSE06-D3(BJ), 0.28 eV (33%) in rev-vdW-DF2, 0.48 eV (56%) in RPBE. Of 5 differences over 0.3 eV between those cases, r²SCAN+rVV10 had the right sign in 3, and was off by 0.45 eV (55%) on average. One reference was measured in supercritical CO₂, and one is our slope through two measured rates. No barrier of a metal precursor, or on a nitride, was checked. As a rough test of energies, one molecule's ligand exchanges in r²SCAN+rVV10 released this share of a whole cycle's measured heat, which includes the film's condensation: 72% for Al₂O₃. RPBE has no dispersion term, so can put a state that dispersion binds, as it does a large adsorbed molecule, far too high. The methods' agreement is therefore also counted without it."], "members": [{"member": "Cl", "note": "Its own record lists a doubt.", "r²SCAN+rVV10": -0.2, "HSE06-D3(BJ)": -0.22, "rev-vdW-DF2": -0.22, "RPBE": -0.16, "ωB97M-V": -0.09}, {"member": "NMe₂", "r²SCAN+rVV10": -0.4, "HSE06-D3(BJ)": -0.24, "rev-vdW-DF2": -0.28, "RPBE": 0.28, "ωB97M-V": -0.31}], "agreement": {"margin": 0.03, "all methods but RPBE": {"on_each_member's_sign": {"agree": 2, "disagree": 0}, "on_each_pair's_order": {"agree": 0, "disagree": 0, "too_close_to_tell": 1}}, "all methods": {"on_each_member's_sign": {"agree": 1, "disagree": 1}, "on_each_pair's_order": {"agree": 0, "disagree": 1}}, "HSE06-D3(BJ) against r²SCAN+rVV10": {"on_each_member's_sign": {"agree": 2, "disagree": 0}, "on_each_pair's_order": {"agree": 0, "disagree": 0, "too_close_to_tell": 1}, "mean_difference": 0.07, "mean_absolute_difference_as_percent_of_the_mean_size": 30.0, "mean_absolute_difference_in_changes_between_members_as_percent_of_their_mean_size": 90.0}, "rev-vdW-DF2 against r²SCAN+rVV10": {"on_each_member's_sign": {"agree": 2, "disagree": 0}, "on_each_pair's_order": {"agree": 1, "disagree": 0}, "mean_difference": 0.05, "mean_absolute_difference_as_percent_of_the_mean_size": 23.3, "mean_absolute_difference_in_changes_between_members_as_percent_of_their_mean_size": 70.0}, "ωB97M-V against r²SCAN+rVV10": {"on_each_member's_sign": {"agree": 2, "disagree": 0}, "on_each_pair's_order": {"agree": 1, "disagree": 0}, "mean_difference": 0.1, "mean_absolute_difference_as_percent_of_the_mean_size": 33.3, "mean_absolute_difference_in_changes_between_members_as_percent_of_their_mean_size": 10.0}, "RPBE against r²SCAN+rVV10": {"on_each_member's_sign": {"agree": 1, "disagree": 1}, "on_each_pair's_order": {"agree": 0, "disagree": 1}, "mean_difference": 0.36, "mean_absolute_difference_as_percent_of_the_mean_size": 120.0, "mean_absolute_difference_in_changes_between_members_as_percent_of_their_mean_size": 320.0}}}, {"quantity": "the adsorption energy, in eV", "methods_and_checks": ["Plane-wave PAW DFT on slabs in the DFT code, with no zero-point terms. A learned potential proposed the structures, r²SCAN+rVV10 converged them, and any other method is a single point on those. This sort of step missed our check against measurements. Against 4 measured apparent activation energies, of silanes with silica's OH and of water with Al–CH₃, with zero-point terms added, r²SCAN+rVV10 was off by 0.27 eV on average (31% of their mean size), and too low in 2. On the same structures the error was 0.26 eV (30%) in HSE06-D3(BJ), 0.28 eV (33%) in rev-vdW-DF2, 0.48 eV (56%) in RPBE. Of 5 differences over 0.3 eV between those cases, r²SCAN+rVV10 had the right sign in 3, and was off by 0.45 eV (55%) on average. One reference was measured in supercritical CO₂, and one is our slope through two measured rates. No barrier of a metal precursor, or on a nitride, was checked. As a rough test of energies, one molecule's ligand exchanges in r²SCAN+rVV10 released this share of a whole cycle's measured heat, which includes the film's condensation: 72% for Al₂O₃. RPBE has no dispersion term, so can put a state that dispersion binds, as it does a large adsorbed molecule, far too high. The methods' agreement is therefore also counted without it."], "members": [{"member": "Cl", "note": "Its own record lists a doubt. In its adsorbed state a bond of the surface's own has already changed.", "r²SCAN+rVV10": -1.23, "HSE06-D3(BJ)": -1.23, "rev-vdW-DF2": -1.13, "RPBE": -0.92, "ωB97M-V": -1.17}, {"member": "NMe₂", "r²SCAN+rVV10": -0.7, "HSE06-D3(BJ)": -0.68, "rev-vdW-DF2": -0.63, "RPBE": -0.34, "ωB97M-V": -0.65}], "agreement": {"margin": 0.03, "all methods but RPBE": {"on_each_member's_sign": {"agree": 2, "disagree": 0}, "on_each_pair's_order": {"agree": 1, "disagree": 0}}, "all methods": {"on_each_member's_sign": {"agree": 2, "disagree": 0}, "on_each_pair's_order": {"agree": 1, "disagree": 0}}, "HSE06-D3(BJ) against r²SCAN+rVV10": {"on_each_member's_sign": {"agree": 2, "disagree": 0}, "on_each_pair's_order": {"agree": 1, "disagree": 0}, "mean_difference": 0.01, "mean_absolute_difference_as_percent_of_the_mean_size": 1.0, "mean_absolute_difference_in_changes_between_members_as_percent_of_their_mean_size": 3.8}, "rev-vdW-DF2 against r²SCAN+rVV10": {"on_each_member's_sign": {"agree": 2, "disagree": 0}, "on_each_pair's_order": {"agree": 1, "disagree": 0}, "mean_difference": 0.085, "mean_absolute_difference_as_percent_of_the_mean_size": 8.8, "mean_absolute_difference_in_changes_between_members_as_percent_of_their_mean_size": 5.7}, "ωB97M-V against r²SCAN+rVV10": {"on_each_member's_sign": {"agree": 2, "disagree": 0}, "on_each_pair's_order": {"agree": 1, "disagree": 0}, "mean_difference": 0.055, "mean_absolute_difference_as_percent_of_the_mean_size": 5.7, "mean_absolute_difference_in_changes_between_members_as_percent_of_their_mean_size": 1.9}, "RPBE against r²SCAN+rVV10": {"on_each_member's_sign": {"agree": 2, "disagree": 0}, "on_each_pair's_order": {"agree": 1, "disagree": 0}, "mean_difference": 0.335, "mean_absolute_difference_as_percent_of_the_mean_size": 34.7, "mean_absolute_difference_in_changes_between_members_as_percent_of_their_mean_size": 9.4}}}, {"quantity": "the reaction energy, in eV", "methods_and_checks": ["Plane-wave PAW DFT on slabs in the DFT code, with no zero-point terms. A learned potential proposed the structures, r²SCAN+rVV10 converged them, and any other method is a single point on those. This sort of step missed our check against measurements. Against 4 measured apparent activation energies, of silanes with silica's OH and of water with Al–CH₃, with zero-point terms added, r²SCAN+rVV10 was off by 0.27 eV on average (31% of their mean size), and too low in 2. On the same structures the error was 0.26 eV (30%) in HSE06-D3(BJ), 0.28 eV (33%) in rev-vdW-DF2, 0.48 eV (56%) in RPBE. Of 5 differences over 0.3 eV between those cases, r²SCAN+rVV10 had the right sign in 3, and was off by 0.45 eV (55%) on average. One reference was measured in supercritical CO₂, and one is our slope through two measured rates. No barrier of a metal precursor, or on a nitride, was checked. As a rough test of energies, one molecule's ligand exchanges in r²SCAN+rVV10 released this share of a whole cycle's measured heat, which includes the film's condensation: 72% for Al₂O₃. RPBE has no dispersion term, so can put a state that dispersion binds, as it does a large adsorbed molecule, far too high. The methods' agreement is therefore also counted without it."], "members": [{"member": "Cl", "note": "Its own record lists a doubt.", "r²SCAN+rVV10": -0.27, "HSE06-D3(BJ)": -0.22, "rev-vdW-DF2": -0.26, "RPBE": -0.31, "ωB97M-V": -0.28}, {"member": "NMe₂", "r²SCAN+rVV10": -0.67, "HSE06-D3(BJ)": -0.66, "rev-vdW-DF2": -0.64, "RPBE": -1.23, "ωB97M-V": -0.6}], "agreement": {"margin": 0.03, "all methods but RPBE": {"on_each_member's_sign": {"agree": 2, "disagree": 0}, "on_each_pair's_order": {"agree": 1, "disagree": 0}}, "all methods": {"on_each_member's_sign": {"agree": 2, "disagree": 0}, "on_each_pair's_order": {"agree": 1, "disagree": 0}}, "HSE06-D3(BJ) against r²SCAN+rVV10": {"on_each_member's_sign": {"agree": 2, "disagree": 0}, "on_each_pair's_order": {"agree": 1, "disagree": 0}, "mean_difference": 0.03, "mean_absolute_difference_as_percent_of_the_mean_size": 6.4, "mean_absolute_difference_in_changes_between_members_as_percent_of_their_mean_size": 10.0}, "rev-vdW-DF2 against r²SCAN+rVV10": {"on_each_member's_sign": {"agree": 2, "disagree": 0}, "on_each_pair's_order": {"agree": 1, "disagree": 0}, "mean_difference": 0.02, "mean_absolute_difference_as_percent_of_the_mean_size": 4.3, "mean_absolute_difference_in_changes_between_members_as_percent_of_their_mean_size": 5.0}, "ωB97M-V against r²SCAN+rVV10": {"on_each_member's_sign": {"agree": 2, "disagree": 0}, "on_each_pair's_order": {"agree": 1, "disagree": 0}, "mean_difference": 0.03, "mean_absolute_difference_as_percent_of_the_mean_size": 8.5, "mean_absolute_difference_in_changes_between_members_as_percent_of_their_mean_size": 20.0}, "RPBE against r²SCAN+rVV10": {"on_each_member's_sign": {"agree": 2, "disagree": 0}, "on_each_pair's_order": {"agree": 1, "disagree": 0}, "mean_difference": -0.3, "mean_absolute_difference_as_percent_of_the_mean_size": 63.8, "mean_absolute_difference_in_changes_between_members_as_percent_of_their_mean_size": 130.0}}}]}